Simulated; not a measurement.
{"material": "amorphous Si₅₅Sr₂₃P₂₂ oxide", "family": "silicate glasses and oxynitrides", "design": {"base": "Si", "second": "Sr", "second_percent": 23, "third": "P", "third_percent": 22, "fourth": null, "fourth_percent": 0, "nitrogen": 0}, "nominal_atomic_percent": {"O": 65.28, "P": 7.64, "Si": 19.1, "Sr": 7.99}, "method": "One cell of this glass, which learned potentials quenched from the melt and DFT then relaxed. One cell's values scatter about the glass's. Springs kept the hot anions from pairing. So fast a quench leaves more disorder than a real glass has, and the composition may really crystallise or unmix. VASP then calculated the cells in r²SCAN+rVV10 at one k-point, without spin. A cell counts as relaxed if no force is over 0.15 eV/Å. A learned potential proposes how the ions follow a strain or a field, and directions in which it slides are pinned. That can leave one cell's modulus a fifth too high. The moduli are Voigt's averages, an upper bound. Neighbours are counted within 1.32 times the cation's usual distance to its three nearest anions, and their means are over the cations. The mean bond length averages each kind of bond's median. The formation energy is from the elements' crystals and molecules, whose runs had their own cutoff and k-meshes, with no correction. The electrons' responses are plain r²SCAN's. The spectrum is of independent electrons on a finer mesh, with the empty bands raised by HSE06's shift. Tauc's line is fitted where α is 30,000 to 200,000 per cm, and no gap is given where it ends well below the cells' lowest transitions. The index is at 633 nm, from ε∞ in a finite field, with that spectrum's dispersion.", "check_against_measurements": {"summary": "Against measurements on dense films and bulk glasses of oxides and oxynitrides, this method's mean error, and its root-mean-square error in a change, were: density 1% low and 5% (45 cases); Young's modulus 18% low and 21% (29 cases); index 1% high and 3% (34 cases); dielectric constant κ 3% low and 37% (76 cases); Tauc gap 13% low and 23% (31 cases, and 1 with no value). Over amorphous materials of all sorts, they were 1% high and 2% for 50 bond lengths, and 1% high and 13% for 53 coordination numbers. No formation energy or thermal conductivity was compared.", "properties": {"density": {"bar": "met", "least_change_taken_as_resolved": "12%"}, "Young's modulus": {"bar": "missed, with an error in a change of 21% (23% among films), against a bar of 11% and 64% for predicting no change", "least_change_taken_as_resolved": "26%"}, "refractive index": {"bar": "missed, with an error in a change of 4.1% among films, against a bar of 3.5% and 19% for predicting no change", "least_change_taken_as_resolved": "7%"}, "dielectric constant κ": {"bar": "missed, with an error in a change of 37% (45% among films), against a bar of 15% and 90% for predicting no change", "least_change_taken_as_resolved": "57%"}, "Tauc gap": {"bar": "missed, with an error in a change of 23%, against a bar of 9% and 39% for predicting no change", "least_change_taken_as_resolved": "26%"}, "mean bond length": {"bar": "missed, with an error in a change of 2.7% among films, against a bar of 2% and 22% for predicting no change", "least_change_taken_as_resolved": "4%"}, "mean coordination number": {"bar": "missed, with an error in a change of 13% (15% among films), against a bar of 10% and 69% for predicting no change", "least_change_taken_as_resolved": "17%"}}}, "atoms_in_the_cell": {"O": 66, "P": 8, "Si": 19, "Sr": 8}, "density_g_per_cm3": 3.02, "youngs_modulus_gpa": 71.198, "mean_coordination": 4.829, "mean_bond_length_angstrom": 1.937, "formation_energy_ev_per_atom": -2.941, "static_dielectric_constant": 6.165, "refractive_index": 1.563, "tauc_gap_ev": 7.026, "bulk_modulus_gpa": 46.49, "shear_modulus_gpa": 28.599, "electronic_dielectric_constant": 2.413, "hse06_gap_between_levels_at_gamma_ev": 6.07, "failures": [], "structure_from_the_learned_potential": {"cubic_cell_side_angstrom": 11.186, "positions_angstrom": {"O": [[9.474, 4.497, 1.268], [10.874, 9.65, 5.358], [5.629, 4.639, 4.391], [9.124, 11.1, 4.099], [7.272, 6.084, 0.291], [4.542, 2.127, 2.714], [6.281, 8.513, 7.462], [4.176, 1.804, 5.147], [10.27, 2.485, 11.039], [2.391, 10.418, 2.806], [11.103, 6.14, 2.142], [6.626, 11.111, 0.276], [4.153, 8.545, 2.906], [9.779, 0.485, 9.44], [0.359, 4.915, 11.108], [8.464, 8.579, 4.906], [0.375, 5.191, 8.695], [7.786, 11.029, 7.786], [1.297, 8.983, 7.211], [6.307, 3.745, 2.158], [2.174, 6.95, 8.71], [2.31, 5.945, 1.504], [9.91, 2.944, 8.521], [8.596, 6.535, 9.334], [5.093, 7.891, 9.687], [0.605, 0.358, 7.049], [6.662, 2.447, 4.294], [8.088, 4.523, 3.742], [2.754, 8.737, 0.897], [3.022, 3.243, 1.185], [9.24, 2.162, 2.976], [10.945, 0.326, 2.398], [11.09, 1.501, 4.528], [6.408, 5.303, 9.173], [8.228, 9.608, 9.924], [5.737, 11.16, 3.93], [0.826, 7.294, 10.731], [2.451, 5.395, 6.356], [5.467, 10.292, 9.029], [2.981, 5.785, 3.816], [2.675, 5.136, 10.271], [9.801, 4.791, 6.735], [3.818, 8.849, 7.784], [10.094, 9.045, 2.851], [7.121, 5.698, 6.082], [1.666, 8.014, 3.011], [8.318, 4.199, 10.169], [0.489, 3.713, 2.18], [5.252, 2.276, 0.22], [1.93, 3.612, 4.621], [6.518, 6.886, 3.847], [4.87, 6.703, 5.728], [1.991, 9.399, 9.699], [0.314, 9.629, 0.601], [0.936, 1.713, 9.222], [2.927, 1.628, 7.436], [0.794, 5.845, 4.403], [4.976, 3.404, 7.23], [0.723, 3.087, 7.028], [7.834, 2.226, 0.531], [10.004, 9.632, 7.826], [7.257, 8.668, 1.143], [4.641, 4.869, 0.877], [9.081, 10.57, 0.949], [6.647, 1.503, 9.385], [5.466, 0.852, 7.097]], "P": [[2.786, 9.02, 2.503], [6.042, 6.061, 5.051], [6.772, 3.842, 3.61], [5.249, 8.809, 8.514], [10.05, 1.056, 3.528], [7.599, 5.67, 10.062], [2.152, 5.064, 4.946], [11.049, 4.784, 1.347]], "Si": [[5.307, 1.456, 4.004], [8.934, 3.336, 0.215], [3.022, 4.781, 0.642], [4.353, 2.036, 6.744], [10.555, 1.879, 9.582], [1.258, 5.944, 9.854], [0.124, 10.02, 6.858], [6.321, 0.308, 8.321], [2.305, 8.51, 8.367], [10.429, 10.139, 1.67], [4.78, 3.225, 1.461], [6.578, 1.477, 11.04], [7.74, 9.912, 0.312], [1.447, 8.739, 11.077], [1.586, 6.369, 2.947], [10.827, 4.113, 7.746], [9.59, 9.534, 4.369], [8.961, 10.466, 8.774], [1.342, 1.7, 7.624]], "Sr": [[7.406, 3.678, 7.609], [10.421, 3.876, 4.478], [4.235, 5.614, 7.968], [5.764, 9.065, 4.848], [8.721, 7.23, 7.053], [5.216, 7.358, 0.924], [2.031, 1.769, 3.028], [8.475, 6.887, 2.371]]}}, "structure_relaxed_by_dft": {"cubic_cell_side_angstrom": 11.176, "positions_angstrom": {"O": [[9.467, 4.489, 1.294], [10.865, 9.64, 5.345], [5.617, 4.642, 4.369], [9.117, 11.093, 4.088], [7.266, 6.078, 0.297], [4.549, 2.129, 2.704], [6.291, 8.475, 7.463], [4.175, 1.794, 5.134], [10.268, 2.481, 11.042], [2.372, 10.411, 2.799], [11.092, 6.135, 2.155], [6.605, 11.087, 0.27], [4.145, 8.55, 2.906], [9.762, 0.485, 9.435], [0.334, 4.931, 11.104], [8.453, 8.567, 4.887], [0.356, 5.195, 8.689], [7.791, 10.994, 7.765], [1.324, 8.98, 7.177], [6.314, 3.746, 2.153], [2.167, 6.945, 8.702], [2.304, 5.943, 1.505], [9.889, 2.947, 8.522], [8.594, 6.515, 9.333], [5.096, 7.871, 9.683], [0.599, 0.36, 7.037], [6.652, 2.452, 4.294], [8.079, 4.517, 3.755], [2.74, 8.73, 0.9], [3.023, 3.242, 1.179], [9.219, 2.163, 2.962], [10.932, 0.343, 2.391], [11.062, 1.514, 4.523], [6.411, 5.289, 9.171], [8.227, 9.585, 9.922], [5.746, 11.145, 3.907], [0.808, 7.301, 10.72], [2.459, 5.379, 6.357], [5.479, 10.265, 9.01], [2.98, 5.763, 3.814], [2.656, 5.132, 10.263], [9.769, 4.784, 6.725], [3.834, 8.828, 7.779], [10.097, 9.045, 2.838], [7.089, 5.69, 6.076], [1.666, 8.013, 3.016], [8.31, 4.19, 10.189], [0.499, 3.718, 2.182], [5.253, 2.283, 0.201], [1.918, 3.605, 4.627], [6.504, 6.88, 3.84], [4.85, 6.7, 5.709], [1.994, 9.399, 9.677], [0.311, 9.65, 0.578], [0.934, 1.716, 9.216], [2.922, 1.631, 7.42], [0.799, 5.844, 4.416], [4.982, 3.402, 7.216], [0.706, 3.088, 7.022], [7.83, 2.199, 0.541], [10.016, 9.611, 7.828], [7.255, 8.657, 1.157], [4.643, 4.871, 0.868], [9.065, 10.578, 0.947], [6.659, 1.486, 9.371], [5.463, 0.845, 7.087]], "P": [[2.777, 9.018, 2.5], [6.022, 6.058, 5.04], [6.764, 3.841, 3.605], [5.258, 8.782, 8.509], [10.034, 1.065, 3.517], [7.597, 5.654, 10.063], [2.151, 5.054, 4.951], [11.038, 4.783, 1.355]], "Si": [[5.307, 1.45, 3.992], [8.926, 3.318, 0.243], [3.02, 4.783, 0.642], [4.351, 2.033, 6.733], [10.541, 1.88, 9.579], [1.243, 5.947, 9.844], [0.133, 10.006, 6.844], [6.329, 0.295, 8.302], [2.314, 8.503, 8.348], [10.419, 10.147, 1.656], [4.781, 3.226, 1.449], [6.574, 1.465, 11.025], [7.731, 9.9, 0.316], [1.442, 8.745, 11.057], [1.584, 6.365, 2.955], [10.802, 4.115, 7.741], [9.583, 9.526, 4.353], [8.963, 10.444, 8.77], [1.337, 1.703, 7.615]], "Sr": [[7.407, 3.682, 7.603], [10.405, 3.881, 4.474], [4.247, 5.613, 7.958], [5.758, 9.058, 4.841], [8.68, 7.227, 7.058], [5.219, 7.356, 0.937], [2.033, 1.765, 3.03], [8.472, 6.874, 2.372]]}}, "run_times": ["melt and quench on the learned potential PET-MAD-S 1.6 (with VASP's single points, to correct its pressure), 6 runs (99 to 104 atoms): 5,033 to 8,420 s each on 4 vCPUs (AMD EPYC).", "r²SCAN+rVV10 relaxation in VASP, 6 runs (99 to 104 atoms): 339 to 1,583 s each on 16 vCPUs (AMD EPYC).", "r²SCAN response to a field in VASP, 4 runs (101 to 104 atoms): 1,053 to 2,381 s each on 16 vCPUs (AMD EPYC).", "r²SCAN response to a field in VASP (again, by damped steps, as the Born charges had missed their sum rule) (101 atoms): 1,800 s on 16 vCPUs (AMD EPYC).", "r²SCAN+rVV10 force constants in VASP, 4 runs (101 to 104 atoms): 532 to 828 s each on 16 vCPUs (AMD EPYC, Intel Xeon).", "r²SCAN+rVV10 elastic constants in VASP, 6 runs (99 to 104 atoms): 692 to 3,569 s each on 16 vCPUs (AMD EPYC).", "HSE06 levels in VASP, 4 runs (101 to 104 atoms): 144 to 284 s each on 16 vCPUs (AMD EPYC).", "r²SCAN optical spectrum in VASP, 4 runs (101 to 104 atoms): 669 to 1,209 s each on 16 vCPUs (AMD EPYC)."]}